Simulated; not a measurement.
{"formula": "Gd2MgGeO6", "space_group": "R-3", "property": "magnetic ground state among collinear orders", "method": {"name": "r²SCAN", "program": "dft", "known_error": "On compounds whose moments are Gd's in our tests, it told rightly whether a magnet has a net moment or is an antiferromagnet in 74 of 88, and gave a net moment to 14 of the 68 antiferromagnets. Its competing phases and elements may have used any of our builds. Put on one zero, their energies agreed within 0.13 meV per atom in nine of ten, but about one magnetic run in fifty ended in another state."}, "notes": ["The moments are spins alone, and a site's is that within a sphere whose radius is about 0.4 of its atom's shortest bond.", "The gap in r²SCAN is typically 20 to 30% too narrow, by our tests."], "caution": "Some of these results are doubtful; see the notes after them.", "structure": {"cell": {"a": 5.447, "c": 12.951}, "sites": [["Gd", "6c", 0, 0, 0.2544], ["Mg", "3a", 0, 0, 0], ["Ge", "3b", 0, 0, 0.5], ["O", "18f", 0.0184, 0.4265, 0.2493]], "relaxed_in": "r²SCAN", "starting_structure": "a calculated one from the Alexandria database"}, "values": {"magnetic_order": "antiferromagnetic", "kind_of_order_is_decided_in_this_method": true, "net_moment_μB_per_formula_unit": 0.0, "site_moments_μB": {"Gd": [6.86, -6.86]}, "list_of_orders": [{"order": "the ground state's order (spins opposed in all of the Gd–Gd pairs at 3.75 Å, all at 3.88 Å and none at 5.34 Å)", "energy_meV_per_magnetic_atom": -1.9}, {"order": "spins opposed in all of the Gd–Gd pairs at 3.75 Å, none at 3.88 Å and all at 5.34 Å", "energy_meV_per_magnetic_atom": -1.3}, {"order": "spins opposed in 2/3 of the Gd–Gd pairs at 3.75 Å, 2/3 at 3.88 Å and 2/3 at 5.34 Å", "energy_meV_per_magnetic_atom": -1.1}, {"order": "spins opposed in 2/3 of the Gd–Gd pairs at 3.75 Å, 1/3 at 3.88 Å and 1/3 at 5.34 Å", "energy_meV_per_magnetic_atom": -0.9}, {"order": "parallel spins", "energy_meV_per_magnetic_atom": 0}]}, "ground_state": {"method": "r²SCAN", "program": "dft", "energy_above_hull_meV_per_atom": 32}, "notes_on_the_results": {"notes": ["By their coarse meshes of k-points, the list's energies can be several meV off.", "The crystal lies 32 meV per atom above another structure of this formula, one from our own calculations in space group P2_1/c.", "Spins are opposed in all of the Gd–Gd pairs at 3.75 Å and in all at 3.88 Å. The spins form alternating (101) layers, 2.3 Å apart. The pairs that O bridges at over 140° are Gd–O–Gd at 5.34 Å (161°), all parallel.", "This is the lowest state found from eight collinear starts. The list's distances and energies, per Gd, are from rougher runs with fewer k-points, on the structure relaxed from parallel spins. With the full k-points, and relaxed only where that promised a gain, this state lies 1.9 meV per Gd below parallel spins. Relaxing this order promised next to no gain, so its structure is the one to which the parallel start relaxed. The list leaves out further states, from −0.8 up."]}}